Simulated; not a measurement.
{"formula": "NaTaS3", "space_group": "C2/c", "property": "refractive index and optical absorption", "method": {"name": "r²SCAN by independent particles, moved to HSE06's gap, without excitons, local fields, phonons or spin–orbit coupling", "program": "dft", "known_error": "In our tests on 54 crystals with direct gaps over 1.2 eV, it missed the refractive index measured below the gap by 3% on average, while Abbe numbers were about a quarter too high, and absorption near the edge was often only half the measured."}, "notes": ["The onsets share the error of HSE06's gap. In our tests on 150 semiconductors to which it gave 1 to 4 eV, HSE06 missed the measured gap by 0.3 eV on average, and was up to about 1 eV too narrow in ionic ones.", "Coordinates of k are in the reciprocal axes of the conventional cell.", "The remaining notes are on the crystal's structure and ground state.", "The gap in r²SCAN is typically 20 to 30% too narrow, by our tests."], "caution": "The crystal's structure or ground state is in some doubt; see the notes after the results.", "values": {"refractive_index_at_long_wavelengths": 2.72, "electronic_permittivity": 7.37, "refractive_index_at_589_nm": 3.34, "refractive_index_at_589_nm_by_polarisation": {"perpendicular to the bc plane": 2.76, "along c": 3.54, "along b": 3.66}, "birefringence_at_long_wavelengths": 0.356, "birefringence_at_589_nm": 0.897, "abbe_number": null, "onset_of_direct_absorption_at_1_per_μm_eV": 2.25, "onset_above_band_gap_eV": 0.01, "onset_of_direct_absorption_at_10_per_μm_eV": 2.31, "direct_absorption_at_589_nm_per_μm": 0, "efficiency_of_an_ideal_solar_cell_0.5_μm_thick_by_direct_absorption_percent": 17.4}, "structure": {"cell": {"a": 13.45, "b": 10.802, "c": 6.343, "beta": 99}, "sites": [["Na", "4e", 0, 0.1126, 0.25], ["Na", "4e", 0, 0.7255, 0.25], ["Ta", "8f", 0.2446, 0.0787, 0.0294], ["S", "8f", 0.1372, 0.0712, 0.6468], ["S", "8f", 0.1476, 0.2552, 0.1041], ["S", "8f", 0.1481, 0.4351, 0.6442]], "relaxed_in": "r²SCAN", "starting_structure": "a calculated one from the Alexandria database"}, "ground_state": {"method": "r²SCAN", "program": "dft", "energy_above_hull_meV_per_atom": 21, "magnetic_order": "none"}, "notes_on_the_results": {"notes": ["Every transition is moved up by 0.54 eV, which makes the least direct gap 2.25 eV, as in HSE06. That is also its band gap, to within 0.02 eV.", "The transition across r²SCAN's least direct gap, at the zone-boundary point k = (0.5, 0.5, −0.5), is weak: its Kane energy 2|p|²/m is 0.80 eV, as a mean over polarisations. The first transition at that point whose mean Kane energy is 1 eV or more lies 0.10 eV higher. But absorption is strong just above that gap, so the transition across the least direct gap doesn't describe the edge.", "Some polarisation reaches 1 per μm at 2.25 eV, and at 2.46 eV all of them do, a spread of 0.21 eV. The first polarisation lies along b and the last nearly perpendicular to the bc plane, 90° apart.", "Up to 9 eV, the mean ε₂, smoothed by 0.1 eV, has peaks of 10 at 3.3 eV and 8.6 at 6.3 eV.", "The mean index rises by 0.4006 from 656 to 486 nm, for an Abbe number of 5.9, which doesn't count, since the crystal absorbs at or near those wavelengths.", "Sunlight (AM1.5G) offers 10.0 mA/cm² above the band gap of 2.24 eV, of which a film 500 nm thick on a mirror, with no reflection at its front, absorbs 9.8. With only the radiative loss of a perfect absorber with that gap, a film's efficiency would be 17.4%.", "Spin–orbit coupling, which is left out, narrows the band gap by 0.05 eV, but hardly changes the least direct one.", "The remaining notes are on the crystal's structure and ground state.", "The crystal lies 21 meV per atom above another structure of this formula, one from our own calculations in space group R-3."]}, "run_times": {"this_property": ["HSE06 single point with band energies (20 atoms, 30 k-points, bands at 9 k-points): 33 s on 16 vCPUs (AMD EPYC).", "r²SCAN single point with independent-particle optics (20 atoms, 45 k-points, 185 bands, k·p interpolation between the k-points): 2.9 min on 4 vCPUs (Intel Xeon).", "r²SCAN single point with independent-particle optics (20 atoms, 45 k-points, 1 k-point for the optics, 54 empty bands): 57 s on 4 vCPUs (Intel Xeon).", "Together these used 24 vCPU-minutes."]}}